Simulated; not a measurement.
{"formula": "Ca4SiN4", "space_group": "P2_1/c", "property": "point defect", "of": {"defect": "Li on Ca's site", "site": ["Ca", "4e", 0.3548, 0.6514, 0.2317]}, "method": {"name": "HSE06 supercell at one k-point, with the atoms held where r²SCAN left them after a search in PBEsol, and corrected for its size", "program": "VASP 6.6.1, with our DFT code for the band gap and the permittivities, and pydefect 0.10.1 for the correction"}, "notes": ["Only the nearest neighbours are listed, so longer bonds may be left out.", "The remaining notes are on the crystal's structure and ground state.", "The gap in r²SCAN is typically 20 to 30% too narrow, by our tests."], "caution": "Some of these results are doubtful; see the notes after them.", "values": {"host_band_gap_eV": 2.46, "stable_charges": [0, -1], "transition_levels": [{"charges": "0/-1", "above_valence_band_eV": 0.61, "below_conduction_band_eV": 1.85}]}, "structure": {"cell": {"a": 9.138, "b": 5.958, "c": 10.952, "beta": 116.29}, "sites": [["Ca", "4e", 0.0459, 0.0805, 0.3787], ["Ca", "4e", 0.149, 0.0776, 0.154], ["Ca", "4e", 0.3548, 0.6514, 0.2317], ["Ca", "4e", 0.4194, 0.244, 0.4563], ["Si", "4e", 0.233, 0.6464, 0.4516], ["N", "4e", 0.0941, 0.7458, 0.5114], ["N", "4e", 0.1626, 0.0684, 0.8256], ["N", "4e", 0.3001, 0.621, 0.8885], ["N", "4e", 0.3984, 0.5306, 0.6047]], "relaxed_in": "r²SCAN", "starting_structure": "a measured one from the Crystallography Open Database"}, "ground_state": {"method": "r²SCAN", "program": "our DFT code", "energy_above_hull_meV_per_atom": 0, "magnetic_order": "none"}, "notes_on_the_results": {"notes": ["Charges from +3 to −1 were calculated, in a supercell of 72 atoms whose images lie 10.9 Å apart. There, at one mean-value k-point, away from Γ, VASP relaxed 16 defect structures with PBEsol, and then, with r²SCAN, the best at each charge that the defect held. A relaxation stops, often at its first step in the second functional, once it is predicted to gain under 4 meV more in the first or 8 meV in the second, and that gain is counted. One that runs out of steps may have up to 50 meV left. The size correction (after Kumagai and Oba) uses a static permittivity of 13.2 to 17.7 by axis. Of three sites it is on the one that is lowest at a charge of −1, by 0.01 and 0.05 eV in PBEsol. Its other charges were started only there, and on another site its levels may differ. Of the four sites that Ca has, only three were calculated.", "VASP then ran HSE06 on five of the defect's structures and on the perfect cell, with the atoms held. Those are the states that were stable in r²SCAN or might become so, and the hybrid hasn't tested any other charge. The valence-band top is the perfect cell's highest level, moved by r²SCAN's step from its k-point to the true top, and the gap of 2.5 eV is HSE06's by our DFT code.", "As the Fermi level rises through the gap, the defect's charge goes from 0 to −1. (0/−1) lies 0.61 eV above the valence-band top and 1.85 eV below the conduction-band bottom. No positive state was found to be stable in the gap (though the crossing (+2/0) lies only 0.02 eV inside the valence band).", "Counting from the valence-band top, the study from r²SCAN's energies, in the same gap, has (0/−1) at 0.71 eV.", "At a charge of −1, it has 3 N at 2.26 to 2.32 Å, where Ca had 5 N at 2.41 to 2.73 Å (of which 2 N are now 2.90 to 3.26 Å away), and lies 0.4 Å off the site. At a charge of 0, with one unpaired electron and 80% of the atoms' spin on two N, it has 3 N at 2.22 to 2.27 Å, where Ca had 5 N at 2.41 to 2.73 Å (of which 2 N are now 2.96 to 3.27 Å away), and lies 0.5 Å off the site.", "HSE06 often makes so wide a gap too narrow, by a few tenths of an eV or, in the widest, by over 2 eV, so levels may lie further from one edge or both than is given, and one just inside the true gap may be missed.", "The remaining notes are on the crystal's structure and ground state.", "Learned potentials relaxed some other structures of this formula and put them higher, and DFT didn't calculate them, so one may still be lower."], "on_the_method": {"known_error": "Only two deep acceptors' levels were checked, which were 0.06 and 0.13 eV deeper than measured."}}, "run_times": {"this_property": ["Our DFT code, r²SCAN single point (36 atoms, 24 k-points): 13 s on 4 vCPUs (Intel Xeon 6975P-C).", "Our DFT code, HSE06 single point (36 atoms, 24 k-points): 2.1 min on 32 vCPUs (AMD EPYC).", "Our DFT code, r²SCAN single point with band energies (36 atoms, 50 k-points, bands at 4 k-points): 9 s on 16 vCPUs (AMD EPYC).", "Our DFT code, r²SCAN DFPT Γ-point phonons, permittivity and Born charges with their ground state (36 atoms, 36 k-points, further k-points of its own for the field's response): 1.9 min on 16 vCPUs (AMD EPYC).", "pydefect, finite-size charge corrections, 29 runs: 2 to 3 s each on 4 vCPUs, summing to 59 s.", "Its runs, timed or not, include those on the perfect crystal, and the semilocal search for the defect's structures."]}}